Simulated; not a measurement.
{"formula": "CaScHfIr2", "space_group": "I-4m2", "property": "plasma frequency and Fermi velocity", "method": {"name": "r²SCAN", "program": "The DFT code and BoltzTraP2 26.3.1", "known_error": "In our tests on 28 metals, its plasma frequencies missed the measured ones by 13% in the median and were mostly too high, most of all in the magnets Fe and FeSn, at 1.7 and 2.6 times the measured."}, "notes": ["BoltzTraP2 interpolated the bands from 444 irreducible k-points. The sums over the Fermi surface are at 300 K, without spin–orbit coupling. The plasma frequency is Drude's, unscreened. All electrons are taken to have one mean free path λ, which isn't calculated. Correlations that make electrons heavier are left out."], "values": {"plasma_frequency_eV": 3.95, "rms_fermi_velocity_1e5_m_per_s": 5.4, "resistivity_times_mean_free_path_1e-16_ohm_m2": 17.5, "lowest_plasma_frequency_eV": 3.18, "highest_plasma_frequency_eV": 5.15, "resistivity_times_mean_free_path_along_best_axis_1e-16_ohm_m2": 10.2, "resistivity_times_mean_free_path_along_worst_axis_1e-16_ohm_m2": 27.3}, "structure": {"cell": {"a": 4.374, "c": 11.342}, "sites": [["Ca", "2a", 0, 0, 0], ["Sc", "2c", 0, 0.5, 0.25], ["Hf", "2d", 0, 0.5, 0.75], ["Ir", "4e", 0, 0, 0.3865]], "relaxed_in": "r²SCAN", "starting_structure": "a calculated one from the Alexandria database"}, "ground_state": {"method": "r²SCAN", "program": "dft", "energy_above_hull_meV_per_atom": 58, "magnetic_order": "none"}, "notes_on_the_results": {"notes": ["The plasma frequency is 3.18 eV in the ab plane and 5.15 along c, with a root mean square of 3.95. On their own k-mesh, these sums have 0.44 states per eV and atom at the Fermi level.", "The resistivity times λ is 27.3 × 10⁻¹⁶ Ω m² in the ab plane and 10.2 along c, with a harmonic mean of 17.5."]}, "run_times": {"this_property": ["r²SCAN single point with band energies, 4 runs (5 atoms, 400 k-points): from 18 s (bands at 87 k-points) to 41 s (bands at 320 k-points) on 4 vCPUs (AMD EPYC), summing to 1.9 min.", "r²SCAN single point with band energies (5 atoms, 400 k-points, bands at 444 k-points): 10 s on 16 vCPUs (AMD EPYC).", "BoltzTraP2, band interpolation and Boltzmann transport, 3 runs (5 atoms, 3 bands): from 3 s (87 irreducible k-points) to 4 s (444 irreducible k-points) on 4 vCPUs (AMD EPYC), summing to 10 s.", "Together these used 11 vCPU-minutes."]}}